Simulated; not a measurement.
{"formula": "AgIn5S8", "space_group": "P-42m", "property": "orbital make-up of the electronic states", "method": {"name": "r²SCAN+rVV10, with Löwdin's projections of the states", "program": "our DFT code", "known_error": "In our tests on 61 crystals, our DFT code and VASP agreed within 0.05 eV on a centre and 1 point on a share nine times in ten, but another choice of orbitals often changes a share by 10 to 60% of itself, and typically moves a centre by 0.1 eV, or by 0.3 for an early metal's d and 0.7 for a metal's p."}, "notes": ["Our DFT code projects the states on free atoms' orbitals, made orthogonal by Löwdin's method, and our own script averages over energy, so counts and shares are approximate.", "A shell's centre is the mean energy of the middle 80% of its filled states, over all its element's atoms, and its marks are the means around their 10% and 90% points. Its count includes its share of the bonds, so a formally empty shell has one too.", "Energies are from the valence-band top, and states are counted down to −12 eV, or −17 for In 5s, In 5p and S 3p. A shell may have gaps between its marks, so its centre is a mean and needn't be a level. Weight in a distant band can pull a mark far out, and the centre too.", "The shares of the highest filled and the lowest empty state are means over any states that are degenerate with them. Those within 0.3 eV can differ, since a flatter band nearby can outweigh that state.", "The rest of the states lies in shells that aren't named, such as most elements' outer s, or in no orbital, as between the atoms. Most metals' empty p shells aren't projected on, so their neighbours' counts and shares take in part of that weight.", "These states are calculated without spin–orbit coupling, which would split In 5p.", "The remaining notes are on the crystal's structure and ground state.", "r²SCAN+rVV10 puts Cu's and Ag's filled d levels too high, so such a compound's gap is typically 0.6 to 1.1 eV too narrow, and can close."], "structure": {"cell": {"a": 5.57, "c": 11.335}, "sites": [["Ag", "1a", 0, 0, 0], ["In", "1b", 0.5, 0.5, 0.5], ["In", "4m", 0, 0.5, 0.2463], ["S", "4n", 0.2307, 0.2307, 0.3866], ["S", "4n", 0.271, 0.271, 0.8784]], "relaxed_in": "r²SCAN+rVV10", "starting_structure": "a calculated one from the Open Quantum Materials Database"}, "values": {"filled_shells": {"Ag 4d": {"electrons_per_atom": 9.8, "centre_eV": -2.65, "lower_mark_eV": -3.8, "upper_mark_eV": -0.7}, "In 5s": {"electrons_per_atom": 0.9, "centre_eV": -6.69, "lower_mark_eV": -13.1, "upper_mark_eV": -4.0}, "In 5p": {"electrons_per_atom": 1.5, "centre_eV": null, "lower_mark_eV": null, "upper_mark_eV": -2.0}, "S 3p": {"electrons_per_atom": 4.6, "centre_eV": -2.83, "lower_mark_eV": -5.5, "upper_mark_eV": -0.9}}, "shares_within_0.3_eV_of_the_valence_band_top_percent": {"S 3p": 74, "Ag 4d": 21, "In 5p": 2, "the rest": 2}, "shares_within_0.3_eV_of_the_conduction_band_bottom_percent": {"In 5s": 42, "S 3p": 32, "In 5p": 2, "Ag 4d": 1, "the rest": 23}, "shares_of_the_highest_filled_state_percent": {"S 3p": 77, "Ag 4d": 20, "In 5p": 1, "In 5s": 1, "the rest": 2}, "shares_of_the_lowest_empty_state_percent": {"In 5s": 45, "S 3p": 28, "Ag 4d": 1, "the rest": 26}}, "ground_state": {"method": "r²SCAN+rVV10", "program": "our DFT code", "energy_above_hull_meV_per_atom": 64, "magnetic_order": "none"}, "notes_on_the_results": {"notes": ["Part of In 5p lies far down, among the s bands, which pull its lower mark down to −13.1 eV, and can pull its centre too, which comes out at −5.95 eV, so neither is given as a value.", "The remaining notes are on the crystal's structure and ground state.", "The crystal lies 64 meV per atom above another structure of this formula, one from the Materials Project in space group F-43m."]}, "run_times": {"this_property": ["Our DFT code, r²SCAN+rVV10 single point with density of states (14 atoms, 75 k-points, 500-point k-mesh for the density of states): 32 s on 16 vCPUs (AMD EPYC)."]}}